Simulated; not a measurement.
{"formula": "Hf4As3P", "space_group": "P-3m1", "property": "relaxed structure and formation energy", "method": {"name": "r²SCAN", "program": "dft", "known_error": "On compounds other than oxides and halides in our tests, it missed measured formation enthalpies by 0.06 eV per atom and volumes by 1.6% on average. Its competing phases and elements may have used any of our builds. Put on one zero, their energies agreed within 0.13 meV per atom in nine of ten, but about one magnetic run in fifty ended in another state."}, "notes": ["A learned potential took the relaxation's first steps, and DFT finished it. No distortion of lower symmetry was looked for, except any that an order of spins or orbitals brings, so the crystal may be unstable against one.", "The values with spin–orbit coupling rest on a further run, with no atom moved. All the others leave it out.", "The hull is built from a list of measured and predicted phases of these elements, in the same method. Most of those were relaxed by a learned potential and then loosely by DFT, which in a few left the potential's cell as it was.", "In our tests the cohesive energies of 22 transition metals missed by 0.4 eV per atom on average, and a compound carries its elements' errors in proportion.", "The states at the Fermi level are averaged over about 0.1 eV.", "A label such as Hf1 counts that element's sites, in the structure's order.", "Our list of phases has no other structure of this formula, so none was compared."], "values": {"formation_energy_eV_per_atom": -1.251, "energy_above_hull_meV_per_atom": 1, "cohesive_energy_eV_per_atom": 5.93, "band_gap_eV": 0.0, "states_at_fermi_level_per_eV_per_atom": 0.26, "unenhanced_sommerfeld_coefficient_mJ_per_K2_per_mol_of_atoms": 0.61, "density_g_per_cm3": 10.47, "volume_Å3_per_atom": 19.23, "magnetic_order": "none", "formation_energy_with_spin_orbit_eV_per_atom": -1.251, "band_gap_with_spin_orbit_eV": 0.0, "states_at_fermi_level_with_spin_orbit_per_eV_per_atom": 0.24, "dimensions_of_bonding": 3, "is_polar": false, "nearest_neighbours_Å": {"Hf–P": 2.57, "Hf–As": 2.64}, "neighbours": {"Hf1": "6 As (3 at 2.64 and 3 at 2.75 Å) and 10 Hf (1 at 3.42, 3 at 3.72 and 6 at 3.75 Å) [HfAs₆ octahedron]", "Hf2": "3 P at 2.57 Å, 3 As at 2.77 Å and 10 Hf (1 at 3.42, 3 at 3.50 and 6 at 3.75 Å) [HfP₃As₃ octahedron, angles 85 to 94°]", "As1": "6 Hf at 2.64 Å", "As2": "6 Hf (3 at 2.75 and 3 at 2.77 Å)", "P": "6 Hf at 2.57 Å"}, "lowest_mixture_of_other_formulas": [{"formula": "HfAs", "space_group": "P6_3/mmc", "share_of_atoms": 0.5, "formation_energy_eV_per_atom": -1.151, "structure_is_from": "the Materials Project"}, {"formula": "Hf2AsP", "space_group": "P6_3/mmc", "share_of_atoms": 0.5, "formation_energy_eV_per_atom": -1.352, "structure_is_by_analogy": true}], "energy_above_that_mixture_meV_per_atom": 1}, "structure": {"cell": {"a": 3.753, "c": 12.617}, "sites": [["Hf", "2d", "1/3", "2/3", 0.12], ["Hf", "2d", "1/3", "2/3", 0.391], ["As", "1a", 0, 0, 0], ["As", "2d", "1/3", "2/3", 0.7464], ["P", "1b", 0, 0, 0.5]], "relaxed_in": "r²SCAN", "before_relaxation": {"source": "a calculated one from the Open Quantum Materials Database", "space_group": "P-3m1", "cell": {"a": 3.755, "c": 12.703}, "sites": [["Hf", "2d", "1/3", "2/3", 0.1197], ["Hf", "2d", "1/3", "2/3", 0.3912], ["As", "1a", 0, 0, 0], ["As", "2d", "1/3", "2/3", 0.7463], ["P", "1b", 0, 0, 0.5]]}}, "notes_on_the_results": {"notes": ["Through its 6 As, Hf1 shares a face with 1 Hf, edges with 9 Hf, and corners with 9 Hf (Hf–As–Hf 134 to 180°). Through its 3 As and 3 P, Hf2 shares a face with 1 Hf, edges with 9 Hf, and corners with 9 Hf (Hf–As/P–Hf 134 to 180°).", "The formation energy is relative to hcp Hf, black As (not its usual form) and black P (measured enthalpies usually start from red P or else from white P, which lies higher).", "The relaxed crystal is itself among the listed phases, one from OQMD.", "No lower state came from starting with parallel spins.", "Its electrons could fill whole bands, but these overlap the next by at least 1.02 eV."]}, "run_times": {"relaxation_and_ground_state": ["The learned potential PET-MAD, first guess at the structure, which DFT may not use (8 atoms): 11 s on 4 vCPUs (AMD EPYC).", "r²SCAN single point, 5 runs (8 atoms): from 7 s (225 k-points, light settings) to 17 s (676 k-points) on 4 vCPUs (AMD EPYC), summing to 58 s.", "r²SCAN relaxation (8 atoms, 300 k-points, 5 steps): 8 s on 16 vCPUs (AMD EPYC).", "r²SCAN single point with band energies (8 atoms, 432 k-points, bands at 184 k-points): 10 s on 16 vCPUs (AMD EPYC).", "r²SCAN single point with density of states (8 atoms, 144 k-points, 1,152-point k-mesh for the density of states): 20 s on 4 vCPUs (AMD EPYC).", "r²SCAN+SOC single point with density of states (8 atoms, 144 k-points, 1,152-point k-mesh for the density of states): 24 s on 16 vCPUs (AMD EPYC).", "Together these used 17 vCPU-minutes."]}}